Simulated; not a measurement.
{"formula": "Sr4Ti3Nb2O15", "space_group": "R-3m", "property": "orbital make-up of the electronic states", "method": {"name": "r²SCAN, with Löwdin's projections of the states", "program": "our DFT code", "known_error": "In our tests on 61 crystals, our DFT code and VASP agreed within 0.05 eV on a centre and 1 point on a share nine times in ten, but another choice of orbitals often changes a share by 10 to 60% of itself, and typically moves a centre by 0.1 eV, or by 0.3 for an early metal's d and 0.7 for a metal's p."}, "notes": ["Our DFT code projects the states on free atoms' orbitals, made orthogonal by Löwdin's method, and our own script averages over energy, so counts and shares are approximate.", "A shell's centre is the mean energy of the middle 80% of its filled states, over all its element's atoms, and its marks are the means around their 10% and 90% points. Its count includes its share of the bonds, so a formally empty shell has one too.", "What a shell has below the lowest energy that is counted, as in the 2s bands of N, O and F, is left out, so its count can be short.", "Energies are from the valence-band top, and states are counted down to −12 eV. A shell may have gaps between its marks, so its centre is a mean and needn't be a level. Weight in a distant band can pull a mark far out, and the centre too.", "The shares of the highest filled and the lowest empty state are means over any states that are degenerate with them. Those within 0.3 eV can differ, since a flatter band nearby can outweigh that state.", "The rest of the states lies in shells that aren't named, such as most elements' outer s, or in no orbital, as between the atoms. Most metals' empty p shells aren't projected on, so their neighbours' counts and shares take in part of that weight.", "The empty d shell of Sr is projected on for the shares, and not for the counts.", "The d shell of Sr is wide enough to take in part of the neighbours' states, so its weight in the filled states can be too high.", "The remaining notes are on the crystal's structure and ground state.", "The gap in r²SCAN is typically 20 to 30% too narrow, by our tests."], "values": {"filled_shells": {"Ti 3d": {"electrons_per_atom": 2.0, "centre_eV": -3.31, "lower_mark_eV": -4.4, "upper_mark_eV": -1.7}, "Nb 4d": {"electrons_per_atom": 2.5, "centre_eV": -3.99, "lower_mark_eV": -5.3, "upper_mark_eV": -2.4}, "O 2p": {"electrons_per_atom": 5.0, "centre_eV": -2.33, "lower_mark_eV": -4.3, "upper_mark_eV": -0.6}}, "shares_within_0.3_eV_of_the_valence_band_top_percent": {"O 2p": 98, "Sr 4d": 1, "the rest": 1}, "shares_within_0.3_eV_of_the_conduction_band_bottom_percent": {"Ti 3d": 53, "Nb 4d": 41, "O 2p": 4, "Sr 4d": 2, "the rest": 1}, "shares_of_the_highest_filled_state_percent": {"O 2p": 99, "the rest": 1}, "shares_of_the_lowest_empty_state_percent": {"Ti 3d": 55, "Nb 4d": 41, "Sr 4d": 3, "O 2p": 1}}, "structure": {"cell": {"a": 5.551, "c": 34.091}, "sites": [["Sr", "6c", 0, 0, 0.0988], ["Sr", "6c", 0, 0, 0.3013], ["Ti", "3a", 0, 0, 0], ["Ti", "6c", 0, 0, 0.4], ["Nb", "6c", 0, 0, 0.2001], ["O", "9d", 0.5, 0, 0.5], ["O", "18h", 0.1634, 0.8366, 0.2357], ["O", "18h", 0.1666, 0.8334, 0.0331]], "relaxed_in": "r²SCAN", "starting_structure": "a calculated one from the Materials Project"}, "ground_state": {"method": "r²SCAN", "program": "our DFT code", "energy_above_hull_meV_per_atom": 31, "magnetic_order": "none"}, "run_times": {"this_property": ["Our DFT code, r²SCAN single point with density of states, 2 runs (24 atoms, 6×6×6 k-mesh, 12×12×12 k-mesh for the density of states): 50 to 61 s each on 16 vCPUs (AMD EPYC).", "Of these, the runs added for the analysis of the shells (methods run: r²SCAN) used 13 vCPU-minutes.", "Of these, the runs added for the analysis of the band edges (methods run: r²SCAN) used 16 vCPU-minutes.", "A calculation may also rest on runs that weren't added for it."]}}